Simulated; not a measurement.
{"formula": "FeC2O4·2H2O", "space_group": "C2/c", "property": "effective masses", "method": {"name": "r²SCAN+U+rVV10 without spin–orbit coupling or phonons, as the bare bands' conductivity masses, averaged over each edge's carriers at 300 K", "program": "The DFT code and BoltzTraP2 26.3.1"}, "notes": ["A carrier's mass is the harmonic mean over directions.", "The distance to the next band is the least at one k-point, among the states within 0.1 eV of the edge.", "The masses are averaged over magnetic domains.", "The moments are held in their order, which a real crystal may have lost at 300 K. Another order, even of nearly the same energy, can halve or double a heavy mass.", "Values are capped at 50 mₑ. A heavier mass is only rough, and the interpolation's noise can make it far too light.", "These masses can depend strongly on the U, and with the same U two codes differed by a quarter in one of our tests. Real carriers in such a crystal may hop as small polarons, which are left out.", "The remaining notes are on the crystal's structure and ground state.", "In our tests on oxides, the gap in r²SCAN with a U missed measured ones by 0.5 eV on average, and was about as often too wide as too narrow.", "r²SCAN+U+rVV10 can choose the wrong magnetic order, or give one to a crystal that really has none."], "caution": "Some of these results are doubtful; see the notes after them.", "structure": {"cell": {"a": 11.07, "b": 5.585, "c": 9.292, "beta": 124.43}, "sites": [["Fe", "4e", 0, 0.0603, 0.25], ["H", "8f", 0.1696, 0.157, 0.1433], ["H", "8f", 0.2287, 0.3835, 0.6499], ["C", "8f", 0.0517, 0.4384, 0.8512], ["O", "8f", 0.0891, 0.3617, 0.4262], ["O", "8f", 0.0901, 0.2381, 0.9247], ["O", "8f", 0.1844, 0.0583, 0.2395]], "relaxed_in": "r²SCAN+U+rVV10 (U = 2.5 eV on Fe)", "starting_structure": "a measured one from the Crystallography Open Database"}, "values": {"electron_mass_mₑ": 4.0, "electron_masses_by_direction_mₑ": {"at 8° from [101]": 2.8, "along b": 4.6, "at 4° from [10−1]": 5.7}, "electron_density_of_states_mass_mₑ": 3.5, "effective_density_of_conduction_states_at_300_K_per_cm3": 1.6e+20, "distance_to_the_next_conduction_band_of_its_spin_eV": 0.06, "hole_mass_mₑ": "over 50", "hole_masses_by_direction_mₑ": {"at 9° from the normal to the ab plane": "over 50", "along b": "over 50", "at 9° from a": "over 50"}, "hole_density_of_states_mass_mₑ": 26, "effective_density_of_valence_states_at_300_K_per_cm3": 3.3e+21, "distance_to_the_next_valence_band_of_its_spin_eV": 0.0}, "ground_state": {"method": "r²SCAN+U+rVV10", "program": "dft", "energy_above_hull_meV_per_atom": 40, "magnetic_order": "antiferromagnetic"}, "notes_on_the_results": {"notes": ["Holes: 110 mₑ at 9° from the normal to the ab plane, 330 along b and 610 at 9° from a, with a harmonic mean of 220. Their density-of-states mass, with all bands and valleys, is 26.0 mₑ. At the edge's own wavevector, the next band of its spin lies 0.04 eV lower. Among the states within 0.1 eV of the edge, that vertical distance falls to zero.", "The magnetic cell is twice as large as the crystal's primitive cell. That folds the bands, so the next band can be the same one, brought from another wavevector.", "The remaining notes are on the crystal's structure and ground state.", "Its volume ends 9% smaller and its cell's a ends 8% shorter than in the measured structure from which it began. The calculation leaves out thermal and zero-point expansion."], "on_the_method": {"known_error": "We have no test on magnets or on bands as narrow as its electrons' and holes', whose masses depend strongly on the functional and the U, and whose real carriers often hop as small polarons."}}, "run_times": {"this_property": ["r²SCAN+U+rVV10 single point with band energies, 5 runs (52 atoms, 96 k-points, spin-polarised): from 55 s (bands at 33 k-points) to 2.7 min (bands at 320 k-points) on 16 vCPUs (AMD EPYC), summing to 9.1 min.", "BoltzTraP2, band interpolation and Boltzmann transport (52 atoms, 12 bands, 356 irreducible k-points): 9 s on 4 vCPUs (AMD EPYC).", "Together these used 2.4 vCPU-hours."]}}